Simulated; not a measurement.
{"formula": "ScIn3S6", "space_group": "P2_1/m", "property": "phonon spectrum", "method": {"name": "harmonic phonons by finite displacements in r²SCAN", "program": "The DFT code for the forces and phonopy 4.13 for the interpolation, with our own scripts for the force constants and sums", "known_error": "In our tests of r²SCAN on insulators without moments, the highest optical frequency at Γ, without any longitudinal shift, was typically 1.3% from the measured one (91 crystals) and the entropy at 298 K 1.2% (62), with nine in ten within about 6 and 4%, but one soft polar mode was 30% too low."}, "notes": ["The force constants are from frozen waves at 8 distinct wavevectors, on a superlattice that is at least 7 Å across.", "The LO–TO splitting is from Born charges and ε∞ found by perturbation theory with r²SCAN.", "The optical frequencies at Γ are without the shift of the longitudinal modes.", "The sums over the modes are given whether or not the crystal survives to each temperature, and leave out anharmonicity and thermal expansion.", "An instability between the calculated wavevectors could be missed, as could a weak one to a uniform strain.", "The Debye temperature is that of a Debye spectrum with the same mean frequency, and can lie far from the usual one, which rests on the sound waves.", "The dispersion's lines are in the reciprocal axes of the conventional cell, and run from Γ up to the wave that doubles the primitive cell. A point with * is interpolated, which is least sure for the lowest branches, and can make a real mode imaginary. At ζ = 0 the longitudinal modes have their shift for that direction. On a superlattice under 10 Å across, a low mode with * can be off by half or more, as one was in our test of HfVGe. Here the interpolation may well make the lowest modes too soft.", "Wavevectors q are in the reciprocal axes of the conventional cell.", "The remaining notes are on the crystal's structure and ground state.", "The gap in r²SCAN is typically 20 to 30% too narrow, by our tests."], "caution": "Some of these results are doubtful; see the notes after them.", "structure": {"cell": {"a": 10.662, "b": 3.8, "c": 11.128, "beta": 111.35}, "sites": [["Sc", "2e", 0.1909, 0.25, 0.0446], ["In", "2e", 0.3345, 0.25, 0.4309], ["In", "2e", 0.5907, 0.25, 0.166], ["In", "2e", 0.9843, 0.25, 0.7031], ["S", "2e", 0.1067, 0.25, 0.4537], ["S", "2e", 0.2392, 0.25, 0.8047], ["S", "2e", 0.5646, 0.25, 0.3973], ["S", "2e", 0.5963, 0.25, 0.929], ["S", "2e", 0.7678, 0.25, 0.7552], ["S", "2e", 0.9608, 0.25, 0.093]], "relaxed_in": "r²SCAN", "starting_structure": "a calculated one from the Alexandria database"}, "values": {"has_imaginary_modes": false, "highest_frequency_cm-1": 361, "optical_frequencies_at_gamma_cm-1": [24, 42, 60, 61, 64, 69, 70, 70, 72, 75, 85, 96, 105, 112, 124, 124, 136, 137, 143, 149, 150, 151, 151, 161, 180, 181, 182, 199, 202, 204, 206, 212, 214, 218, 218, 241, 242, 244, 253, 256, 256, 263, 266, 270, 271, 272, 280, 286, 294, 296, 309, 314, 316, 323, 328, 347, 356], "highest_longitudinal_frequency_at_gamma_cm-1": 361, "frequencies_at_zone_boundary_cm-1": {"q = (0, 0, 1/2)": [21, 24, 40, 42, 45, 56, 61, 62, 62, 63, 71, 73, 76, 77, 103, 105, 112, 113, 132, 134, 137, 144, 144, 148, 153, 160, 171, 178, 181, 196, 202, 202, 205, 210, 212, 217, 219, 232, 239, 240, 249, 254, 255, 264, 264, 265, 274, 275, 279, 287, 290, 291, 301, 312, 313, 320, 326, 327, 351, 355], "q = (1/2, 0, 1/2)": [26, 30, 40, 44, 47, 54, 55, 56, 63, 64, 69, 76, 82, 91, 99, 100, 109, 118, 128, 129, 130, 134, 150, 154, 161, 161, 162, 179, 183, 186, 197, 202, 205, 205, 217, 218, 221, 228, 237, 245, 247, 252, 263, 265, 266, 267, 268, 277, 277, 288, 289, 291, 305, 311, 316, 322, 322, 329, 351, 356], "q = (1/2, 0, 0)": [27, 34, 35, 42, 42, 55, 58, 62, 66, 69, 70, 81, 81, 86, 88, 102, 106, 109, 121, 124, 134, 143, 146, 154, 157, 161, 169, 178, 180, 190, 196, 203, 204, 208, 216, 222, 223, 233, 237, 243, 249, 253, 264, 264, 264, 268, 269, 275, 278, 284, 286, 298, 299, 310, 314, 322, 324, 325, 355, 361], "q = (1/2, 1/2, 0)": [50, 50, 62, 62, 72, 72, 78, 78, 80, 80, 97, 97, 110, 110, 130, 130, 136, 136, 137, 137, 147, 147, 162, 162, 176, 176, 186, 186, 195, 195, 202, 202, 204, 204, 230, 230, 237, 237, 241, 241, 255, 255, 266, 266, 271, 271, 285, 285, 295, 295, 300, 300, 305, 305, 318, 318, 322, 322, 339, 339], "q = (0, 1/2, 1/2)": [51, 51, 61, 61, 72, 72, 77, 77, 86, 86, 93, 93, 110, 110, 123, 123, 130, 130, 143, 143, 145, 145, 159, 159, 176, 176, 189, 189, 193, 193, 201, 201, 216, 216, 229, 229, 234, 234, 242, 242, 251, 251, 269, 269, 273, 273, 284, 284, 289, 289, 302, 302, 307, 307, 319, 319, 322, 322, 339, 339], "q = (1/2, 1/2, 1/2)": [52, 52, 61, 61, 72, 72, 76, 76, 82, 82, 97, 97, 112, 112, 129, 129, 133, 133, 140, 140, 150, 150, 154, 154, 182, 182, 185, 185, 188, 188, 205, 205, 207, 207, 230, 230, 239, 239, 241, 241, 253, 253, 264, 264, 272, 272, 286, 286, 294, 294, 300, 300, 306, 306, 319, 319, 321, 321, 339, 339], "q = (0, 1/2, 0)": [52, 52, 62, 62, 71, 71, 73, 73, 83, 83, 102, 102, 107, 107, 123, 123, 131, 131, 141, 141, 146, 146, 161, 161, 175, 175, 187, 187, 193, 193, 201, 201, 216, 216, 228, 228, 235, 235, 244, 244, 252, 252, 266, 266, 273, 273, 286, 286, 289, 289, 300, 300, 307, 307, 320, 320, 321, 321, 339, 339]}, "dispersion_cm-1": {"(ζ, 0, 0)": {"ζ = 0": [0, 0, 0, 24, 42, 60, 61, 64, 69, 70, 70, 72, 75, 85, 96, 105, 112, 124, 125, 137, 137, 143, 149, 149, 151, 151, 163, 180, 181, 184, 202, 204, 205, 212, 214, 218, 218, 233, 241, 242, 253, 256, 256, 263, 266, 269, 270, 271, 280, 283, 294, 295, 299, 309, 314, 316, 326, 328, 356, 361], "ζ = 1/4*": [20, 23, 26, 40, 44, 57, 59, 62, 64, 67, 70, 70, 78, 87, 95, 108, 111, 115, 125, 128, 136, 141, 147, 152, 155, 158, 165, 178, 181, 188, 201, 204, 204, 208, 216, 218, 220, 234, 238, 245, 250, 255, 258, 263, 265, 268, 271, 273, 280, 283, 291, 298, 298, 311, 311, 321, 324, 327, 355, 361], "ζ = 1/2": [27, 34, 35, 42, 42, 55, 58, 62, 66, 69, 70, 81, 81, 86, 88, 102, 106, 109, 121, 124, 134, 143, 146, 154, 157, 161, 169, 178, 180, 190, 196, 203, 204, 208, 216, 222, 223, 233, 237, 243, 249, 253, 264, 264, 264, 268, 269, 275, 278, 284, 286, 298, 299, 310, 314, 322, 324, 325, 355, 361]}, "(0, ζ, 0)": {"ζ = 0": [0, 0, 0, 26, 42, 61, 62, 64, 69, 70, 70, 72, 75, 85, 96, 105, 112, 124, 124, 136, 139, 143, 149, 151, 151, 161, 180, 181, 182, 189, 199, 202, 206, 209, 212, 214, 218, 241, 242, 244, 249, 253, 256, 256, 266, 270, 271, 272, 280, 286, 294, 296, 309, 314, 316, 322, 323, 328, 347, 356], "ζ = 1/4*": [32, 43, 54, 55, 62, 67, 71, 77, 81, 85, 95, 96, 102, 104, 112, 115, 122, 124, 128, 144, 149, 150, 158, 160, 162, 181, 184, 184, 186, 192, 193, 205, 205, 211, 222, 225, 225, 233, 235, 238, 251, 252, 260, 263, 268, 277, 280, 281, 286, 293, 299, 304, 305, 305, 309, 314, 317, 323, 343, 345], "ζ = 1/2": [52, 52, 62, 62, 71, 71, 73, 73, 83, 83, 102, 102, 107, 107, 123, 123, 131, 131, 141, 141, 146, 146, 161, 161, 175, 175, 187, 187, 193, 193, 201, 201, 216, 216, 228, 228, 235, 235, 244, 244, 252, 252, 266, 266, 273, 273, 286, 286, 289, 289, 300, 300, 307, 307, 320, 320, 321, 321, 339, 339]}, "(0, 0, ζ)": {"ζ = 0": [0, 0, 0, 24, 42, 60, 61, 64, 69, 70, 70, 72, 75, 86, 103, 105, 112, 124, 128, 137, 142, 143, 149, 150, 151, 151, 162, 180, 181, 197, 202, 203, 204, 212, 214, 218, 218, 222, 242, 244, 253, 256, 256, 263, 264, 266, 270, 271, 280, 282, 291, 294, 309, 309, 314, 319, 323, 328, 350, 356], "ζ = 1/4*": [14, 22, 25, 37, 42, 57, 59, 61, 65, 68, 71, 72, 74, 87, 102, 103, 112, 120, 130, 135, 137, 143, 147, 148, 152, 160, 164, 179, 181, 197, 201, 204, 205, 210, 214, 217, 219, 227, 240, 242, 251, 255, 255, 263, 264, 265, 272, 272, 280, 285, 291, 292, 304, 311, 314, 321, 323, 328, 351, 355], "ζ = 1/2": [21, 24, 40, 42, 45, 56, 61, 62, 62, 63, 71, 73, 76, 77, 103, 105, 112, 113, 132, 134, 137, 144, 144, 148, 153, 160, 171, 178, 181, 196, 202, 202, 205, 210, 212, 217, 219, 232, 239, 240, 249, 254, 255, 264, 264, 265, 274, 275, 279, 287, 290, 291, 301, 312, 313, 320, 326, 327, 351, 355]}}, "density_of_states": {"bin_width_cm-1": 20, "percent_of_modes": [0, 1, 6, 8, 6, 5, 6, 7, 4, 8, 7, 7, 6, 8, 7, 8, 3, 2, 0]}, "mean_frequency_cm-1": 192, "mean_frequency_by_element_cm-1": {"Sc": 170, "In": 114, "S": 234}, "debye_temperature_of_the_mean_frequency_K": 368, "widest_gap_cm-1": 9, "branch_groups": [{"branches": 58, "range_cm-1": [0, 329], "kinetic_energy_percent": {"S": 59, "In": 31, "Sc": 10}}, {"branches": 2, "range_cm-1": [338, 361], "kinetic_energy_percent": {"S": 92}}], "zero_point_energy_meV_per_atom": 35.6, "vibrational_free_energy_meV_per_atom": {"50 K": 35, "100 K": 31, "200 K": 14, "298 K": -14, "600 K": -142, "1000 K": -370}, "vibrational_entropy_J_per_K_mol_atoms": {"50 K": 3.6, "100 K": 10.5, "200 K": 22.8, "298 K": 31.6, "600 K": 48.3, "1000 K": 60.9}, "isochoric_heat_capacity_J_per_K_mol_atoms": {"50 K": 6.4, "100 K": 14.0, "200 K": 20.9, "298 K": 22.9, "600 K": 24.4, "1000 K": 24.8}, "isochoric_specific_heat_at_298_K_J_per_g_K": 0.394, "mean_on_site_force_constant_N_per_m": {"Sc": 87, "In": 122, "S": 114}, "rms_displacement_along_one_axis_at_298_K_Å": null, "rms_displacement_along_one_axis_at_0_K_Å": null, "rms_displacement_by_axis_at_298_K_Å": null}, "ground_state": {"method": "r²SCAN", "program": "dft", "energy_above_hull_meV_per_atom": 85, "magnetic_order": "none"}, "notes_on_the_results": {"notes": ["No mode is imaginary at the wavevectors that were calculated. Between them the interpolation dips to 10i cm⁻¹ in a few modes, which is probably its own error. Calculated directly at q = (0, 1/8, 0), where it gave 4i, the lowest mode is 20 cm⁻¹.", "The zone's boundary is listed only where a wave doubles the cell. The softest mode there has 75% of its kinetic energy on In and 24% on S, and moves the atoms mostly along b.", "The displacements are unsettled and may be far off, and the sums at 50 to 200 K are less sure than the rest, since they rest on the longest waves, which the interpolation makes too soft."]}, "run_times": {"this_property": ["r²SCAN single point, 177 runs: from 12 s (20 atoms, 96 k-points) to 3.5 min (160 atoms, 9 k-points) on 16 vCPUs, summing to 2.4 h.", "r²SCAN DFPT permittivity and Born charges with their ground state (20 atoms, 40 k-points, further k-points of its own for the field's response): 50 s on 16 vCPUs (AMD EPYC).", "phonopy, phonon spectrum and thermal properties from given force constants (20 atoms): 16 s on 4 vCPUs (Intel Xeon).", "phonopy, phonon density of states from given force constants (20 atoms): 2 s on 4 vCPUs (AMD EPYC).", "phonopy, phonon dispersion from given force constants (20 atoms): 2 s on 4 vCPUs (AMD EPYC).", "Together these used 38 vCPU-hours."]}}